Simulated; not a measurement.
{"formula": "C12H16N2O5", "space_group": "P-1", "property": "spin–orbit splittings at the band edges", "method": {"name": "r²SCAN with spin–orbit coupling", "program": "dft", "known_error": "In our tests on 11 semiconductors with no atom heavier than tellurium, r²SCAN's split-off energies were typically 5% under the measured ones (in Carrier and Wei, arXiv:cond-mat/0403409), while its gaps are usually too narrow, and its spin splittings have had only one test against measurement (Sakano et al., arXiv:1205.3005)."}, "notes": ["The bands, and so the gap, were made self-consistent with spin–orbit coupling, with no atom moved.", "The crystal has an inversion, which with time reversal keeps every level twofold, so no band's spins are split.", "Coordinates of k are in the reciprocal axes of the conventional cell.", "The remaining notes are on the crystal's structure and ground state.", "In a crystal of molecules, the gap in r²SCAN+rVV10 was typically 35 to 45% narrower than by G₀W₀ in our tests."], "values": {"r²SCAN_gap_without_the_coupling_eV": 3.19, "r²SCAN_gap_with_the_coupling_eV": 3.19, "valence_top_at": "Γ", "conduction_bottom_at": "zone-boundary point k = (0.5, 0, 0)", "valence_spin_splitting_meV": 0, "valence_spin_splitting_coefficient_α_eV_Å": 0, "conduction_spin_splitting_meV": 0, "conduction_spin_splitting_coefficient_α_eV_Å": 0}, "structure": {"cell": {"a": 4.905, "b": 5.129, "c": 23.793, "alpha": 91.39, "beta": 91.31, "gamma": 95.13}, "sites": [["C", "2i", 0.0514, 0.4329, 0.0988], ["C", "2i", 0.0636, 0.2411, 0.2932], ["C", "2i", 0.0609, 0.9013, 0.9807], ["C", "2i", 0.0867, 0.0111, 0.5271], ["C", "2i", 0.0772, 0.9779, 0.7978], ["C", "2i", 0.1122, 0.7757, 0.7538], ["C", "2i", 0.1394, 0.4082, 0.6698], ["C", "2i", 0.1486, 0.2179, 0.0626], ["C", "2i", 0.2361, 0.768, 0.5353], ["C", "2i", 0.3119, 0.5989, 0.7575], ["C", "2i", 0.3255, 0.4129, 0.7147], ["C", "2i", 0.4425, 0.7813, 0.5831], ["H", "2i", 0.0453, 0.959, 0.4372], ["H", "2i", 0.0888, 0.5998, 0.543], ["H", "2i", 0.1384, 0.7455, 0.0054], ["H", "2i", 0.1464, 0.2641, 0.6359], ["H", "2i", 0.1654, 0.6602, 0.1629], ["H", "2i", 0.2194, 0.1057, 0.2987], ["H", "2i", 0.2366, 0.9973, 0.9593], ["H", "2i", 0.2344, 0.184, 0.5264], ["H", "2i", 0.2191, 0.069, 0.0904], ["H", "2i", 0.272, 0.416, 0.3853], ["H", "2i", 0.2661, 0.194, 0.8621], ["H", "2i", 0.3341, 0.3026, 0.0424], ["H", "2i", 0.3386, 0.7135, 0.497], ["H", "2i", 0.4511, 0.6028, 0.7937], ["H", "2i", 0.4761, 0.9947, 0.8247], ["H", "2i", 0.4766, 0.2714, 0.7156], ["O", "2i", 0.1456, 0.9208, 0.199], ["O", "2i", 0.1587, 0.4619, 0.9101], ["O", "2i", 0.2236, 0.5022, 0.1415], ["O", "2i", 0.4063, 0.4202, 0.419], ["O", "2i", 0.4675, 0.9515, 0.6202], ["N", "2i", 0.0504, 0.4209, 0.334], ["N", "2i", 0.2862, 0.0457, 0.8334]], "relaxed_in": "r²SCAN+rVV10", "starting_structure": "a measured one from the Crystallography Open Database"}, "ground_state": {"method": "r²SCAN+rVV10", "program": "dft", "energy_above_hull_meV_per_atom": 138, "magnetic_order": "none"}, "notes_on_the_results": {"notes": ["Without the coupling, neither edge is a threefold level that lies clear of the other bands, so no split-off energy is given.", "The remaining notes are on the crystal's structure and ground state.", "Its volume ends 7% smaller than in the measured structure from which it began. The calculation leaves out thermal and zero-point expansion."]}, "run_times": {"this_property": ["r²SCAN single point, 2 runs (70 atoms): 11 s (72 k-points) and 14 s (25 k-points) on 16 vCPUs.", "r²SCAN single point with band energies, 2 runs (70 atoms, 25 k-points): 33 s (bands at 44 k-points) and 34 s (bands at 74 k-points) on 16 vCPUs (Intel Xeon).", "r²SCAN+SOC single point with band energies (70 atoms, 25 k-points, with a search for the band edges over many further k-points): 44 s on 16 vCPUs (Intel Xeon).", "Together these used 36 vCPU-minutes."]}}